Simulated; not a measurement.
{"series": "recombinative desorption, as the cover of the other sites changes (reaction: Cl* + H* → HCl(g); crystal: Ge; face: (001)-2×1; at the two atoms of one dimer (Ge–Cl and Si–H))", "what_changes": "the cover of the other sites", "about": "These values are gathered from the members' own records, and the series may have further members that aren't given here. A pair of members is compared in the methods that have both. The methods disagree on it if two put it in opposite orders, each by more than any stated margin, and it's otherwise too close to tell if one is within that margin. Signs are counted likewise. A percentage is null where the mean size is within the margin. Agreement between methods doesn't show that they're right.", "quantities": [{"quantity": "the barrier from the lowest earlier minimum on the surface to the saddle, in eV", "methods_and_checks": [{"for": ["H"], "about": "Plane-wave PAW DFT on slabs in the DFT code, with no zero-point terms. A learned potential proposed the structures, r²SCAN+rVV10 converged them, and any other method is a single point on those. This sort of step missed our check against measurements. Against 6 measured barriers to the desorption of H₂ from Si, Ge and diamond, and of HCl and HBr from Ge, with zero-point terms added and the lowest of our mechanisms for each, r²SCAN+rVV10 was off by 0.33 eV on average (15% of their mean size), and too high in 4. On the same structures the error was 0.34 eV (15%) in HSE06-D3(BJ), 0.43 eV (19%) in rev-vdW-DF2, 0.49 eV (21%) in RPBE. Of 8 differences over 0.3 eV between those cases, r²SCAN+rVV10 had the right sign in 8, and was off by 0.63 eV (39%) on average. Most of the references rest on desorption peaks with an assumed prefactor, and are uncertain by about 15%. The largest misses, on diamond, are each for one mechanism. RPBE has no dispersion term, so can put a state that dispersion binds, as it does a large adsorbed molecule, far too high. The methods' agreement is therefore also counted without it. A value “on a cluster” is a hybrid's on the slab, corrected to the named method on a cluster that is cut from it, and so isn't independent of that hybrid's."}, {"for": ["none"], "about": "Plane-wave PAW DFT on slabs in the DFT code, with no zero-point terms. A learned potential proposed the structures, r²SCAN+rVV10 converged them, and any other method is a single point on those. This sort of step missed our check against measurements. Against 6 measured barriers to the desorption of H₂ from Si, Ge and diamond, and of HCl and HBr from Ge, with zero-point terms added and the lowest of our mechanisms for each, r²SCAN+rVV10 was off by 0.33 eV on average (15% of their mean size), and too high in 4. On the same structures the error was 0.34 eV (15%) in HSE06-D3(BJ), 0.43 eV (19%) in rev-vdW-DF2, 0.49 eV (21%) in RPBE. Of 8 differences over 0.3 eV between those cases, r²SCAN+rVV10 had the right sign in 8, and was off by 0.63 eV (39%) on average. Most of the references rest on desorption peaks with an assumed prefactor, and are uncertain by about 15%. The largest misses, on diamond, are each for one mechanism. RPBE has no dispersion term, so can put a state that dispersion binds, as it does a large adsorbed molecule, far too high. The methods' agreement is therefore also counted without it."}], "members": [{"member": "H", "note": "Its own record lists a doubt. Its saddle is very loose, or another motion's.", "r²SCAN+rVV10": 2.33, "HSE06-D3(BJ)": 2.26, "rev-vdW-DF2": 2.01, "RPBE": 1.98, "ωB97M-V on a cluster": 2.33}, {"member": "none", "note": "Its own record lists a doubt. Its saddle is very loose, or another motion's.", "r²SCAN+rVV10": 2.11, "HSE06-D3(BJ)": 2.03, "rev-vdW-DF2": 1.85, "RPBE": 1.83}], "agreement": {"margin": 0.03, "all methods but RPBE and ωB97M-V on a cluster": {"on_each_member's_sign": {"agree": 2, "disagree": 0}, "on_each_pair's_order": {"agree": 1, "disagree": 0}}, "all methods": {"on_each_member's_sign": {"agree": 2, "disagree": 0}, "on_each_pair's_order": {"agree": 1, "disagree": 0}}, "HSE06-D3(BJ) against r²SCAN+rVV10": {"on_each_member's_sign": {"agree": 2, "disagree": 0}, "on_each_pair's_order": {"agree": 1, "disagree": 0}, "mean_difference": -0.075, "mean_absolute_difference_as_percent_of_the_mean_size": 3.4, "mean_absolute_difference_in_changes_between_members_as_percent_of_their_mean_size": 4.5}, "rev-vdW-DF2 against r²SCAN+rVV10": {"on_each_member's_sign": {"agree": 2, "disagree": 0}, "on_each_pair's_order": {"agree": 1, "disagree": 0}, "mean_difference": -0.29, "mean_absolute_difference_as_percent_of_the_mean_size": 13.1, "mean_absolute_difference_in_changes_between_members_as_percent_of_their_mean_size": 27.3}, "RPBE against r²SCAN+rVV10": {"on_each_member's_sign": {"agree": 2, "disagree": 0}, "on_each_pair's_order": {"agree": 1, "disagree": 0}, "mean_difference": -0.315, "mean_absolute_difference_as_percent_of_the_mean_size": 14.2, "mean_absolute_difference_in_changes_between_members_as_percent_of_their_mean_size": 31.8}}}, {"quantity": "the largest rise on the whole way from the reactants to the products, any desorption included, in eV", "methods_and_checks": [{"for": ["H"], "about": "Plane-wave PAW DFT on slabs in the DFT code, with no zero-point terms. A learned potential proposed the structures, r²SCAN+rVV10 converged them, and any other method is a single point on those. This sort of step missed our check against measurements. Against 6 measured barriers to the desorption of H₂ from Si, Ge and diamond, and of HCl and HBr from Ge, with zero-point terms added and the lowest of our mechanisms for each, r²SCAN+rVV10 was off by 0.33 eV on average (15% of their mean size), and too high in 4. On the same structures the error was 0.34 eV (15%) in HSE06-D3(BJ), 0.43 eV (19%) in rev-vdW-DF2, 0.49 eV (21%) in RPBE. Of 8 differences over 0.3 eV between those cases, r²SCAN+rVV10 had the right sign in 8, and was off by 0.63 eV (39%) on average. Most of the references rest on desorption peaks with an assumed prefactor, and are uncertain by about 15%. The largest misses, on diamond, are each for one mechanism. RPBE has no dispersion term, so can put a state that dispersion binds, as it does a large adsorbed molecule, far too high. The methods' agreement is therefore also counted without it. A value “on a cluster” is a hybrid's on the slab, corrected to the named method on a cluster that is cut from it, and so isn't independent of that hybrid's."}, {"for": ["none"], "about": "Plane-wave PAW DFT on slabs in the DFT code, with no zero-point terms. A learned potential proposed the structures, r²SCAN+rVV10 converged them, and any other method is a single point on those. This sort of step missed our check against measurements. Against 6 measured barriers to the desorption of H₂ from Si, Ge and diamond, and of HCl and HBr from Ge, with zero-point terms added and the lowest of our mechanisms for each, r²SCAN+rVV10 was off by 0.33 eV on average (15% of their mean size), and too high in 4. On the same structures the error was 0.34 eV (15%) in HSE06-D3(BJ), 0.43 eV (19%) in rev-vdW-DF2, 0.49 eV (21%) in RPBE. Of 8 differences over 0.3 eV between those cases, r²SCAN+rVV10 had the right sign in 8, and was off by 0.63 eV (39%) on average. Most of the references rest on desorption peaks with an assumed prefactor, and are uncertain by about 15%. The largest misses, on diamond, are each for one mechanism. RPBE has no dispersion term, so can put a state that dispersion binds, as it does a large adsorbed molecule, far too high. The methods' agreement is therefore also counted without it."}], "members": [{"member": "H", "note": "Its own record lists a doubt.", "r²SCAN+rVV10": 2.46, "HSE06-D3(BJ)": 2.41, "rev-vdW-DF2": 2.09, "RPBE": 1.99, "ωB97M-V on a cluster": 2.5}, {"member": "none", "note": "Its own record lists a doubt.", "r²SCAN+rVV10": 2.3, "HSE06-D3(BJ)": 2.23, "rev-vdW-DF2": 1.95, "RPBE": 1.83}], "agreement": {"margin": 0.03, "all methods but RPBE and ωB97M-V on a cluster": {"on_each_member's_sign": {"agree": 2, "disagree": 0}, "on_each_pair's_order": {"agree": 1, "disagree": 0}}, "all methods": {"on_each_member's_sign": {"agree": 2, "disagree": 0}, "on_each_pair's_order": {"agree": 1, "disagree": 0}}, "HSE06-D3(BJ) against r²SCAN+rVV10": {"on_each_member's_sign": {"agree": 2, "disagree": 0}, "on_each_pair's_order": {"agree": 1, "disagree": 0}, "mean_difference": -0.06, "mean_absolute_difference_as_percent_of_the_mean_size": 2.5, "mean_absolute_difference_in_changes_between_members_as_percent_of_their_mean_size": 12.5}, "rev-vdW-DF2 against r²SCAN+rVV10": {"on_each_member's_sign": {"agree": 2, "disagree": 0}, "on_each_pair's_order": {"agree": 1, "disagree": 0}, "mean_difference": -0.36, "mean_absolute_difference_as_percent_of_the_mean_size": 15.1, "mean_absolute_difference_in_changes_between_members_as_percent_of_their_mean_size": 12.5}, "RPBE against r²SCAN+rVV10": {"on_each_member's_sign": {"agree": 2, "disagree": 0}, "on_each_pair's_order": {"agree": 1, "disagree": 0}, "mean_difference": -0.47, "mean_absolute_difference_as_percent_of_the_mean_size": 19.7, "mean_absolute_difference_in_changes_between_members_as_percent_of_their_mean_size": 0.0}}}, {"quantity": "the reaction energy, in eV", "methods_and_checks": [{"for": ["H"], "about": "Plane-wave PAW DFT on slabs in the DFT code, with no zero-point terms. A learned potential proposed the structures, r²SCAN+rVV10 converged them, and any other method is a single point on those. This sort of step missed our check against measurements. Against 6 measured barriers to the desorption of H₂ from Si, Ge and diamond, and of HCl and HBr from Ge, with zero-point terms added and the lowest of our mechanisms for each, r²SCAN+rVV10 was off by 0.33 eV on average (15% of their mean size), and too high in 4. On the same structures the error was 0.34 eV (15%) in HSE06-D3(BJ), 0.43 eV (19%) in rev-vdW-DF2, 0.49 eV (21%) in RPBE. Of 8 differences over 0.3 eV between those cases, r²SCAN+rVV10 had the right sign in 8, and was off by 0.63 eV (39%) on average. Most of the references rest on desorption peaks with an assumed prefactor, and are uncertain by about 15%. The largest misses, on diamond, are each for one mechanism. RPBE has no dispersion term, so can put a state that dispersion binds, as it does a large adsorbed molecule, far too high. The methods' agreement is therefore also counted without it. A value “on a cluster” is a hybrid's on the slab, corrected to the named method on a cluster that is cut from it, and so isn't independent of that hybrid's."}, {"for": ["none"], "about": "Plane-wave PAW DFT on slabs in the DFT code, with no zero-point terms. A learned potential proposed the structures, r²SCAN+rVV10 converged them, and any other method is a single point on those. This sort of step missed our check against measurements. Against 6 measured barriers to the desorption of H₂ from Si, Ge and diamond, and of HCl and HBr from Ge, with zero-point terms added and the lowest of our mechanisms for each, r²SCAN+rVV10 was off by 0.33 eV on average (15% of their mean size), and too high in 4. On the same structures the error was 0.34 eV (15%) in HSE06-D3(BJ), 0.43 eV (19%) in rev-vdW-DF2, 0.49 eV (21%) in RPBE. Of 8 differences over 0.3 eV between those cases, r²SCAN+rVV10 had the right sign in 8, and was off by 0.63 eV (39%) on average. Most of the references rest on desorption peaks with an assumed prefactor, and are uncertain by about 15%. The largest misses, on diamond, are each for one mechanism. RPBE has no dispersion term, so can put a state that dispersion binds, as it does a large adsorbed molecule, far too high. The methods' agreement is therefore also counted without it."}], "members": [{"member": "H", "note": "Its own record lists a doubt.", "r²SCAN+rVV10": 2.46, "HSE06-D3(BJ)": 2.41, "rev-vdW-DF2": 2.09, "RPBE": 1.82, "ωB97M-V on a cluster": 2.5}, {"member": "none", "note": "Its own record lists a doubt.", "r²SCAN+rVV10": 2.3, "HSE06-D3(BJ)": 2.23, "rev-vdW-DF2": 1.95, "RPBE": 1.65}], "agreement": {"margin": 0.03, "all methods but RPBE and ωB97M-V on a cluster": {"on_each_member's_sign": {"agree": 2, "disagree": 0}, "on_each_pair's_order": {"agree": 1, "disagree": 0}}, "all methods": {"on_each_member's_sign": {"agree": 2, "disagree": 0}, "on_each_pair's_order": {"agree": 1, "disagree": 0}}, "HSE06-D3(BJ) against r²SCAN+rVV10": {"on_each_member's_sign": {"agree": 2, "disagree": 0}, "on_each_pair's_order": {"agree": 1, "disagree": 0}, "mean_difference": -0.06, "mean_absolute_difference_as_percent_of_the_mean_size": 2.5, "mean_absolute_difference_in_changes_between_members_as_percent_of_their_mean_size": 12.5}, "rev-vdW-DF2 against r²SCAN+rVV10": {"on_each_member's_sign": {"agree": 2, "disagree": 0}, "on_each_pair's_order": {"agree": 1, "disagree": 0}, "mean_difference": -0.36, "mean_absolute_difference_as_percent_of_the_mean_size": 15.1, "mean_absolute_difference_in_changes_between_members_as_percent_of_their_mean_size": 12.5}, "RPBE against r²SCAN+rVV10": {"on_each_member's_sign": {"agree": 2, "disagree": 0}, "on_each_pair's_order": {"agree": 1, "disagree": 0}, "mean_difference": -0.645, "mean_absolute_difference_as_percent_of_the_mean_size": 27.1, "mean_absolute_difference_in_changes_between_members_as_percent_of_their_mean_size": 6.2}}}]}